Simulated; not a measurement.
{"material": "amorphous Ga₆₅In₂₇Zn₈ oxide", "family": "amorphous oxide semiconductors", "design": {"base": "Ga", "second": "Zn", "second_percent": 8, "third": "In", "third_percent": 27, "fourth": null, "fourth_percent": 0}, "nominal_atomic_percent": {"Ga": 26.42, "In": 10.98, "O": 59.35, "Zn": 3.25}, "method": "One cell of this glass, which learned potentials quenched from the melt and DFT then relaxed. One cell's values scatter about the glass's. Springs kept the hot anions from pairing. So fast a quench leaves more disorder than a real glass has, and the composition may really crystallise or unmix. VASP then calculated the cells in r²SCAN+rVV10 at one k-point, without spin. A cell counts as relaxed if no force is over 0.15 eV/Å. A learned potential proposes how the ions follow a strain or a field, and directions in which it slides are pinned. That can leave one cell's modulus a fifth too high. The moduli are Voigt's averages, an upper bound. Neighbours are counted within 1.32 times the cation's usual distance to its three nearest anions, and their means are over the cations. The mean bond length averages each kind of bond's median. The formation energy is from the elements' crystals and molecules, whose runs had their own cutoff and k-meshes, with no correction. The electrons' responses are plain r²SCAN's. ε∞ is from our DFT code, by perturbation theory on a 3×3×3 mesh, with the cells as VASP had relaxed them. The ions' part of κ is VASP's, with Born charges from a finite field at one k-point. The spectrum is VASP's, of independent electrons on a 3×3×3 mesh, with the empty bands raised by HSE06's shift. Tauc's line is fitted where α is 30,000 to 200,000 per cm, and no gap is given where it ends well below the cells' lowest transitions. The index is at 633 nm, from our DFT code's ε∞, with that spectrum's dispersion.", "check_against_measurements": {"summary": "Against measurements on dense films and bulk glasses of oxides and oxynitrides, this method's mean error, and its root-mean-square error in a change, were: density 1% low and 5% (45 cases); Young's modulus 18% low and 21% (29 cases); index 1% high and 3% (34 cases); dielectric constant κ 3% low and 37% (76 cases); Tauc gap 13% low and 23% (31 cases, and 1 with no value). Over amorphous materials of all sorts, they were 1% high and 2% for 50 bond lengths, and 1% high and 13% for 53 coordination numbers. No formation energy or thermal conductivity was compared. Those cases had ε∞ from VASP's finite field at one k-point, so the index and κ with our DFT code's ε∞ haven't been compared with measurements.", "properties": {"density": {"bar": "met", "least_change_taken_as_resolved": "12%"}, "Young's modulus": {"bar": "missed, with an error in a change of 21% (23% among films), against a bar of 11% and 64% for predicting no change", "least_change_taken_as_resolved": "26%"}, "refractive index": {"bar": "missed, with an error in a change of 4.1% among films, against a bar of 3.5% and 19% for predicting no change", "least_change_taken_as_resolved": "7%"}, "dielectric constant κ": {"bar": "missed, with an error in a change of 37% (45% among films), against a bar of 15% and 90% for predicting no change", "least_change_taken_as_resolved": "57%"}, "mean bond length": {"bar": "missed, with an error in a change of 2.7% among films, against a bar of 2% and 22% for predicting no change", "least_change_taken_as_resolved": "4%"}, "mean coordination number": {"bar": "missed, with an error in a change of 13% (15% among films), against a bar of 10% and 69% for predicting no change", "least_change_taken_as_resolved": "17%"}}}, "atoms_in_the_cell": {"Ga": 27, "In": 11, "O": 60, "Zn": 3}, "density_g_per_cm3": 5.727, "youngs_modulus_gpa": 103.301, "mean_coordination": 4.756, "mean_bond_length_angstrom": 1.978, "formation_energy_ev_per_atom": -1.917, "static_dielectric_constant": 12.62, "refractive_index": 2.003, "bulk_modulus_gpa": 95.955, "shear_modulus_gpa": 39.112, "electronic_dielectric_constant": 3.856, "hse06_gap_between_levels_at_gamma_ev": 2.88, "failures": [], "structure_from_the_learned_potential": {"cubic_cell_side_angstrom": 10.812, "positions_angstrom": {"Ga": [[3.764, 10.73, 2.488], [9.654, 2.029, 10.076], [4.33, 1.076, 7.573], [3.561, 5.889, 3.792], [6.561, 8.552, 7.394], [5.036, 4.617, 6.057], [9.441, 10.31, 4.401], [8.988, 0.094, 7.62], [7.489, 4.487, 0.23], [3.615, 8.497, 8.136], [9.448, 9.536, 10.703], [8.816, 6.732, 9.081], [0.451, 5.462, 4.237], [2.226, 3.01, 5.968], [9.615, 2.077, 5.347], [5.241, 3.711, 9.305], [10.608, 4.639, 7.162], [5.483, 2.514, 1.604], [2.813, 5.463, 8.186], [1.019, 1.063, 0.95], [2.145, 2.401, 9.247], [0.445, 8.779, 8.636], [3.489, 7.912, 1.468], [1.4, 0.107, 4.036], [7.452, 4.417, 3.906], [0.426, 8.239, 2.497], [4.392, 9.986, 5.289]], "In": [[6.474, 1.37, 4.519], [1.81, 8.174, 5.732], [9.453, 2.223, 2.315], [6.136, 7.756, 10.727], [6.958, 10.227, 1.916], [9.11, 7.405, 5.776], [7.616, 3.058, 7.466], [8.55, 6.901, 2.189], [2.377, 2.974, 3.094], [6.519, 0.419, 9.548], [6.116, 7.609, 4.053]], "O": [[3.634, 3.854, 5.141], [0.383, 2.921, 9.59], [4.967, 0.811, 5.898], [6.74, 4.001, 5.772], [3.037, 9.82, 4.055], [7.093, 4.261, 9.123], [1.799, 0.006, 2.187], [4.526, 4.759, 7.853], [7.795, 6.305, 4.277], [10.252, 5.739, 5.762], [2.898, 7.015, 7.257], [0.376, 9.255, 4.136], [0.089, 8.209, 6.92], [10.149, 10.278, 9.003], [2.29, 1.552, 4.742], [6.273, 2.983, 3.227], [8.995, 3.336, 4.016], [5.669, 3.918, 0.411], [6.789, 8.118, 2.054], [10.505, 1.061, 3.894], [4.223, 9.622, 1.015], [4.379, 6.796, 0.293], [7.504, 9.574, 10.67], [8.413, 1.492, 8.844], [1.598, 4.301, 7.312], [10.026, 0.198, 6.133], [2.706, 1.938, 7.535], [3.144, 9.55, 6.653], [4.543, 10.617, 8.899], [7.938, 7.288, 7.535], [9.985, 0.648, 0.561], [5.465, 10.559, 3.451], [3.865, 1.774, 2.108], [0.969, 3.758, 4.554], [10.053, 7.904, 9.815], [4.223, 7.496, 3.078], [0.719, 2.686, 1.747], [5.705, 2.131, 8.351], [8.839, 3.168, 0.478], [8.164, 0.527, 3.197], [7.331, 10.129, 7.868], [10.47, 6.554, 2.978], [5.359, 8.055, 8.709], [7.704, 5.019, 2.047], [3.139, 4.781, 2.363], [7.883, 1.49, 6.0], [2.176, 8.907, 9.24], [1.72, 7.952, 1.341], [1.949, 6.558, 4.455], [8.326, 8.903, 4.66], [5.682, 8.705, 5.778], [2.01, 0.884, 10.27], [9.898, 5.304, 8.733], [7.796, 6.427, 10.614], [6.353, 1.092, 0.742], [9.627, 8.782, 1.638], [9.736, 3.082, 6.899], [3.486, 3.416, 9.984], [5.026, 6.01, 4.903], [2.094, 5.682, 9.874]], "Zn": [[3.418, 5.055, 0.44], [0.47, 4.816, 9.986], [3.188, 10.227, 10.292]]}}, "structure_relaxed_by_dft": {"cubic_cell_side_angstrom": 10.764, "positions_angstrom": {"Ga": [[3.744, 10.657, 2.473], [9.608, 2.01, 10.017], [4.289, 1.043, 7.539], [3.556, 5.82, 3.812], [6.536, 8.493, 7.36], [5.022, 4.591, 6.051], [9.395, 10.276, 4.356], [8.938, 0.123, 7.531], [7.454, 4.485, 0.222], [3.624, 8.516, 8.102], [9.406, 9.518, 10.651], [8.78, 6.716, 9.053], [0.429, 5.411, 4.224], [2.21, 2.994, 5.942], [9.637, 2.084, 5.314], [5.218, 3.693, 9.27], [10.569, 4.626, 7.163], [5.445, 2.511, 1.597], [2.803, 5.485, 8.159], [1.005, 1.059, 0.939], [2.117, 2.393, 9.187], [0.446, 8.772, 8.585], [3.468, 7.832, 1.458], [1.388, 0.09, 4.018], [7.41, 4.419, 3.896], [0.421, 8.192, 2.473], [4.38, 9.967, 5.25]], "In": [[6.472, 1.394, 4.523], [1.832, 8.157, 5.688], [9.397, 2.243, 2.295], [6.098, 7.744, 10.691], [6.927, 10.189, 1.911], [9.095, 7.4, 5.738], [7.602, 3.046, 7.446], [8.504, 6.876, 2.164], [2.35, 2.944, 3.075], [6.487, 0.413, 9.5], [6.093, 7.592, 4.038]], "O": [[3.6, 3.877, 5.101], [0.368, 2.917, 9.528], [4.962, 0.838, 5.868], [6.709, 3.925, 5.745], [3.0, 9.724, 4.04], [7.069, 4.27, 9.074], [1.786, 10.746, 2.162], [4.511, 4.753, 7.836], [7.777, 6.291, 4.266], [10.184, 5.7, 5.744], [2.921, 7.022, 7.2], [0.348, 9.193, 4.113], [0.1, 8.169, 6.874], [10.105, 10.273, 8.942], [2.308, 1.523, 4.715], [6.231, 2.985, 3.218], [8.955, 3.331, 4.007], [5.632, 3.919, 0.41], [6.751, 8.091, 2.049], [10.478, 1.069, 3.828], [4.238, 9.546, 1.008], [4.379, 6.726, 0.291], [7.469, 9.54, 10.619], [8.349, 1.486, 8.807], [1.612, 4.299, 7.286], [10.047, 0.191, 6.076], [2.671, 1.914, 7.482], [3.122, 9.586, 6.636], [4.517, 10.523, 8.859], [7.919, 7.243, 7.489], [9.922, 0.639, 0.572], [5.434, 10.511, 3.457], [3.829, 1.75, 2.083], [0.924, 3.686, 4.557], [10.016, 7.894, 9.779], [4.196, 7.44, 3.077], [0.711, 2.704, 1.713], [5.668, 2.11, 8.32], [8.806, 3.169, 0.461], [8.117, 0.551, 3.184], [7.303, 10.073, 7.826], [10.424, 6.494, 2.933], [5.346, 7.986, 8.682], [7.665, 4.994, 2.043], [3.118, 4.739, 2.356], [7.897, 1.451, 6.002], [2.169, 8.854, 9.215], [1.7, 7.922, 1.292], [1.929, 6.501, 4.45], [8.25, 8.888, 4.642], [5.629, 8.66, 5.763], [1.987, 0.867, 10.206], [9.853, 5.278, 8.732], [7.769, 6.422, 10.595], [6.318, 1.092, 0.737], [9.569, 8.758, 1.645], [9.723, 3.052, 6.894], [3.464, 3.376, 9.95], [5.056, 5.974, 4.889], [2.085, 5.681, 9.851]], "Zn": [[3.41, 5.0, 0.444], [0.47, 4.795, 9.995], [3.157, 10.166, 10.277]]}}, "run_times": ["r²SCAN response to a field in our DFT code, 4 runs (98 to 101 atoms): 25 to 27 s each on one H100."]}